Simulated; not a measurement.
{"formula": "C16H28Cl2N4NiO8", "space_group": "P-1", "property": "effective masses", "method": {"name": "r²SCAN+rVV10 without spin–orbit coupling or phonons, as the bare bands' conductivity masses, averaged over each edge's carriers at 300 K", "program": "The DFT code and BoltzTraP2 26.3.1"}, "notes": ["A carrier's mass is the harmonic mean over directions.", "The distance to the next band is the least at one k-point, among the states within 0.1 eV of the edge.", "A density-of-states mass gives the effective density of states at 300 K, and can lie under the conductivity mass where a band isn't parabolic.", "Values are capped at 50 mₑ. A heavier mass is only rough, and the interpolation's noise can make it far too light.", "Coordinates of k are in the reciprocal axes of the conventional cell.", "The remaining notes are on the crystal's structure and ground state.", "In a crystal of molecules, the gap in r²SCAN+rVV10 was typically 35 to 45% narrower than by G₀W₀ in our tests."], "caution": "Some of these results are doubtful; see the notes after them.", "structure": {"cell": {"a": 6.68, "b": 8.779, "c": 9.732, "alpha": 99.14, "beta": 90.58, "gamma": 110.95}, "sites": [["N", "2i", 0.0123, 0.818, 0.8748], ["N", "2i", 0.1386, 0.9277, 0.1296], ["H", "2i", -0.1116, 0.3142, 0.4325], ["H", "2i", 0.0916, 1.0143, 0.6635], ["H", "2i", 0.0797, 0.4086, 0.0524], ["H", "2i", 0.1553, 0.428, 0.4041], ["H", "2i", 0.0573, 0.5622, 0.7009], ["H", "2i", 0.117, 0.1492, 0.4409], ["H", "2i", 0.1172, 0.8062, 0.3719], ["H", "2i", 0.1867, 0.6596, 0.896], ["H", "2i", 0.2109, 0.7224, 0.1563], ["H", "2i", 0.3112, 0.9867, 0.4719], ["H", "2i", 0.3931, 0.8692, 0.3359], ["H", "2i", 0.4162, 0.2367, 0.1808], ["H", "2i", 0.445, 0.8927, 0.7823], ["H", "2i", 0.5034, 0.7589, 0.6441], ["Ni", "1a", 0, 0, 0], ["C", "2i", -0.0041, 0.357, 0.3512], ["C", "2i", 0.0122, 0.2098, 0.2591], ["C", "2i", 0.0653, 0.7011, 0.9466], ["C", "2i", 0.0597, 0.0896, 0.3335], ["C", "2i", 0.1454, 0.7839, 0.0897], ["C", "2i", 0.2261, 0.0216, 0.2706], ["C", "2i", 0.2641, 0.9126, 0.3677], ["C", "2i", 0.437, 0.1612, 0.2547], ["O", "2i", 0.2565, 0.434, 0.8244], ["O", "2i", 0.3494, 0.2794, 0.6305], ["O", "2i", 0.3691, 0.2135, 0.8562], ["O", "2i", 0.3799, 0.5388, 0.199], ["Cl", "2i", 0.3989, 0.3473, 0.7786]], "relaxed_in": "r²SCAN+rVV10", "starting_structure": "a measured one from the Crystallography Open Database"}, "values": {"electron_mass_mₑ": 44, "electron_masses_by_direction_mₑ": {"at 2° from [011]": 16, "at 4° from [1−11]": "over 50", "at 18° from the normal to the bc plane": "over 50"}, "electron_density_of_states_mass_mₑ": 17, "effective_density_of_conduction_states_at_300_K_per_cm3": 1.7e+21, "conduction_bottom_at": "zone-boundary point k = (0.5, −0.5, 0.5)", "distance_to_the_next_conduction_band_eV": 0.42, "hole_mass_mₑ": "over 50", "hole_masses_by_direction_mₑ": {"at 9° from a": "over 50", "at 11° from the normal to the ac plane": "over 50", "at 4° from the normal to the ab plane": "over 50"}, "hole_density_of_states_mass_mₑ": 23, "effective_density_of_valence_states_at_300_K_per_cm3": 2.8e+21, "valence_top_at": "zone-boundary point k = (0.5, 0, −0.5)", "distance_to_the_next_valence_band_eV": 0.35}, "ground_state": {"method": "r²SCAN+rVV10", "program": "dft", "energy_above_hull_meV_per_atom": 457, "magnetic_order": "none"}, "notes_on_the_results": {"notes": ["Electrons, whose edge lies at the zone-boundary point k = (0.5, −0.5, 0.5): 16.3 mₑ at 2° from [011], 180 at 4° from [1−11] and 1500 at 18° from the normal to the bc plane, with a harmonic mean of 44.4. Their density-of-states mass, with all bands and valleys, is 16.8 mₑ. At the edge's own wavevector, the next band lies 0.49 eV higher. Among the states within 0.1 eV of the edge, that vertical distance falls to about 0.42 eV.", "The valence band comes within 0.02 eV of its top at the zone-boundary point k = (0.5, −0.5, 0.5) too.", "Holes, whose edge lies at the zone-boundary point k = (0.5, 0, −0.5): 330 mₑ at 9° from a, 1200 at 11° from the normal to the ac plane and 5800 at 4° from the normal to the ab plane, with a harmonic mean of 750. Their band comes within 0.02 eV of that edge at the zone-boundary point k = (0.5, −0.5, 0.5), where the gap counts as direct. Their density-of-states mass, with all bands and valleys, is 23.0 mₑ. At the edge's own wavevector, the next band lies 0.39 eV lower. Among the states within 0.1 eV of the edge, that vertical distance falls to about 0.35 eV.", "HSE06 puts the conduction bottom at Γ, so the electrons' masses may differ from these.", "The gap of these bands, 2.49 eV, is well under HSE06's with spin–orbit coupling, 4.83, so their edges may be other states than the real ones, or have other shapes.", "The remaining notes are on the crystal's structure and ground state.", "Its volume ends 8% smaller than in the measured structure from which it began. The calculation leaves out thermal and zero-point expansion."], "on_the_method": {"known_error": "We have no test on crystals of molecules or on bands as narrow as its electrons' and holes', whose masses depend strongly on the functional, and whose real carriers often hop as small polarons."}}, "run_times": {"this_property": ["r²SCAN+rVV10 single point with band energies, 4 runs (59 atoms, 24 k-points): from 16 s (bands at 50 k-points) to 64 s (bands at 320 k-points) on 16 vCPUs (Intel Xeon), summing to 2.8 min.", "BoltzTraP2, band interpolation and Boltzmann transport (59 atoms, 5 bands, 85 irreducible k-points): 2 s on 4 vCPUs (AMD EPYC).", "Together these used 45 vCPU-minutes."]}}